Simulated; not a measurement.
{"film": "amorphous In–Ga oxide (In:Ga = 2:1)", "defect": "one added Cl", "series": "Added Cl atoms in amorphous In–Ga oxide (In:Ga = 2:1), from site to site", "method": "Plane-wave PAW DFT in our DFT code, at the one k-point (¼, ¼, ¼) and at the film's own fixed lattice. r²SCAN found the structures, with the middle of a smooth cutoff at 330 eV in the searches and then at 540 eV. HSE06, DD-PBE0 and HISS are single points at those structures, at 510 eV. DD-PBE0 has 1/ε∞ = 0.259 of exact exchange, by the film's calculated ε∞, and HISS is a double range-separated hybrid. An even number of electrons was relaxed without spin, and then tested for a lower magnetic state in r²SCAN, but not in the hybrids. \"HSE06, relaxed\" is no single point, but has each structure converged again in HSE06. At each charge DFT relaxed starting structures about the site. Where a first round of those gave a form of the wanted sort, with an even number of electrons, a learned potential proposed more. The lowest form of that sort was taken, which needn't be the lowest in the cell. Where hops were searched, it then settled, step by step, into any lower minimum that it reaches with its charge kept, either over less than 0.2 eV or, if that minimum is no hop away, by a way no higher than its lowest hop. The film wasn't annealed about it. Only the ion Cl⁻ was searched, between the film's atoms or in the place of an O that it pushes out. The first starts lay within about 3.5 Å of the chosen O, and were followed wherever they relaxed to. A formation energy has the Fermi level at the same method's conduction edge, counts Cl from ½Cl₂ at rest, and has Kumagai and Oba's correction for a charge's images. The edges are from a 2×2×2 mesh through Γ. Electrons that spread over more than a quarter of the atoms are the band's, and give no value. Atoms' charges and spins, lengths and harmonic wavenumbers are r²SCAN's, the last with all but the defect's own atoms held. A free energy adds the ideal gases, those atoms' modes and an O₂'s spin states, less the chosen O's three modes for each O of the film that those atoms include or replace, and no other change in the film's vibrations or edges. To see whether the glass itself had relaxed, each of r²SCAN's forms was undone and relaxed, which can miss a gain. A form one hop away wasn't, and may include one. It's the end of a hop that was recorded, and others may end lower. In, Ga and Zn count as bonded to O, F or N within 2.65, 2.35 and 2.5 Å, and to Cl within 0.35 more. Two anions are bonded within 2.1 Å, or 2.3 with Cl. A metal's count of O leaves out an added O₂. Its bond to O is broken or made if it passes that length by 0.15 Å on both sides. Coordinates are in Å from the middle of the defect's anions, or from the O that has most of a lone hole, as are a form's distances to the chosen site and to other forms. The film's change leaves out any atom that is added or taken out, with its bonds.", "film's_making": "The film is modelled by 8 cubic, periodic and stoichiometric cells of 180 atoms, with no surface and no hydrogen of their own. A learned potential cooled each from a melt, at 10 K/ps from 1,900 to 700 K, at no pressure. r²SCAN relaxed the cells to zero pressure, though a cube keeps a shear stress of about 1 GPa, and aged them: it put a vacancy (neutral, and +2) or a proton at each O, or a hydride beside each metal atom, relaxed, undid that and relaxed again, and kept any form that was over 0.04 eV lower with no O–O or metal–metal bond. A wider search can still find lower ones. A sputtered or ALD film isn't made so, and its structure may differ.", "known_errors": "At 30 sites of ten such defects in three compositions, r²SCAN's search was repeated with up to twice the starts and other random shakes. Of their 55 forms, 51 kept their energy within 0.05 eV. The other four differed by 0.3 to 0.5 eV (20 to 35% of r²SCAN's mean gap), two each way, so a search can miss a lower form. In cells four times as large, relaxed again in r²SCAN at the lower cutoff and with no new search, 55 formation energies moved by 0.13 eV, and 39 levels by 0.12 (root mean squares; both about 9% of that gap). Those of charged added O, of two holes and of two trapped electrons moved by up to 0.5. At the same structures, 16 r²SCAN levels differed in VASP by 0.04 eV, and 47 formation energies by 0.08 (root mean squares; 3 and 6% of that gap).", "lab_check": "No energy or level of this defect in an amorphous film was compared with a measurement, so those and their trends with composition are unchecked. In crystals, the enthalpies of making ZnCl₂, GaCl₃ and InCl₃ from their metals' oxides and Cl₂, with O₂ given off, were compared with measured ones, at 298 K and with r²SCAN's harmonic modes. HSE06's were 0.06 eV off for each Cl (a root mean square; 25% of these small enthalpies), within our bar of 0.2 eV, r²SCAN's 28%, DD-PBE0's 24% and HISS's 9%. HSE06's changes between metals were off by 12% of the measured changes, within our bar of 50%. None has dispersion, which would lower these open crystals, so errors may cancel there. HSE06's gap of amorphous InGaZnO₄ is 21% under measured ones, and DD-PBE0's and HISS's are 8 to 9% over.", "cell": {"atoms": "In48 Ga24 O108", "side_Å": 13.2, "film's_density_g/cm³": 6.44}, "site": "cell 5, site 160, an O that was chosen at random, apart from its cell's others", "cell's_gap_eV": {"r²SCAN": 1.41, "HSE06": 2.38, "DD-PBE0": 3.16, "HISS": 3.32, "HSE06, relaxed": 2.33}, "calculated_static_permittivity_in_the_correction": 14.8, "charges": [{"charge": "−1", "starting_structures": "45", "it_is": "a chloride ion", "its_anions": [{"atom": "Cl", "its_metals_(and_how_many_O_each_has)": "In at 2.49 Å (4 O), In at 2.86 Å (6 O)", "Bader_charge_e": -0.67}], "from_the_chosen_site_Å": 3.2, "film's_change": {"furthest_move": "O by 1.81 Å", "move_over_0.5_Å": "7 O and 1 In", "bonds_broken": "7 In–O", "bonds_made": "7 In–O and 1 Ga–O"}, "its_own_atoms'_wavenumbers_cm⁻¹": [254, 190, 136], "formation_energy_eV": {"r²SCAN": -0.81, "HSE06, relaxed": -0.45}, "of_which_the_images'_correction_in_r²SCAN_eV": 0.08, "to_add_for_a_free_energy_eV": {"against": "1 bar of Cl₂"}}], "notes": ["At charge −1, this is the form into which it settled while its hops were searched, 0.36 eV under the first search's lowest in r²SCAN.", "HSE06's relaxation of the perfect film moved an atom by 0.6 Å, so its formation energies may include a change of the film's own."], "note_on_the_runs": "A run of rough relaxations has up to four, with the time of all and the steps of the longest.", "run_times": ["rough r²SCAN relaxations of a search, in our DFT code, 16 runs (180 to 181 atoms): 103 to 2,147 s each on 4 vCPUs (AMD EPYC, AMD EPYC 9755, Intel Xeon).", "relaxations with a learned potential, and not DFT (181 atoms): 8 s on one shared H100.", "r²SCAN relaxation and single point, in our DFT code, 5 runs (180 to 181 atoms): 227 to 296 s each on 8 vCPUs (AMD EPYC, AMD EPYC 9755, Intel Xeon).", "single points in HSE06, DD-PBE0, HISS, with the search for lower states, in our DFT code, 2 runs (181 atoms): 42 to 49 s each on one H100.", "HSE06 relaxation and single point, in our DFT code, 2 runs (181 atoms): 23 to 26 s each on one H100.", "r²SCAN force constants by finite differences, in our DFT code, 3 runs (180 to 181 atoms): 171 to 331 s each on 8 vCPUs (AMD EPYC, AMD EPYC 9755).", "the molecule Cl₂ in each method, with its modes, in our DFT code (2 atoms): 129 s on 8 vCPUs (AMD EPYC).", "rough r²SCAN relaxations of a search, in our DFT code (180 atoms): 73 s on 8 vCPUs (AMD EPYC).", "single points in HSE06, DD-PBE0, HISS, with the search for lower states, in our DFT code (180 atoms): 40 s on one H200.", "HSE06 relaxation and single point, in our DFT code (180 atoms): 22 s on one H200.", "single points in r²SCAN, HSE06, DD-PBE0, HISS, with the search for lower states, in our DFT code (180 atoms): 133 s on one H200.", "single points in HSE06, with the search for lower states, in our DFT code (180 atoms): 39 s on one H200."]}